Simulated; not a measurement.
{"formula": "Ag4AuZn", "space_group": "Amm2", "property": "orbital make-up of the electronic states", "method": {"name": "r²SCAN, with Löwdin's projections of the states", "program": "our DFT code", "known_error": "In our tests on 61 crystals, our DFT code and VASP agreed within 0.05 eV on a centre and 1 point on a share nine times in ten, but another choice of orbitals often changes a share by 10 to 60% of itself, and typically moves a centre by 0.1 eV, or by 0.3 for an early metal's d and 0.7 for a metal's p."}, "notes": ["Our DFT code projects the states on free atoms' orbitals, made orthogonal by Löwdin's method, and our own script averages over energy, so counts and shares are approximate.", "A shell's centre is the mean energy of the middle 80% of its filled states, over all its element's atoms, and its marks are the means around their 10% and 90% points. Its count includes its share of the bonds, so a formally empty shell has one too.", "In our tests against measurement (in arXiv:1505.05245 and arXiv:2007.11150), r²SCAN put the d states of Zn and Cd 1.6 to 3.2 eV too high.", "Energies are from the Fermi level, and states are counted down to −12 eV, or −17 for Zn 3d. A shell may have gaps between its marks, so its centre is a mean and needn't be a level. Weight in a distant band can pull a mark far out, and the centre too.", "Densities of states are of both spins, and are converged to about 5%, except beside narrow peaks and in dips. Those at the Fermi level are averaged over about 0.1 eV, so beside a steep edge they take in its tail.", "These states are calculated without spin–orbit coupling, which would split Au 5d."], "caution": "Some of these results are doubtful; see the notes after them.", "values": {"filled_shells": {"Ag 4d": {"electrons_per_atom": 9.9, "centre_eV": -4.88, "lower_mark_eV": -6.3, "upper_mark_eV": -3.4}, "Au 5d": {"electrons_per_atom": 9.8, "centre_eV": -4.34, "lower_mark_eV": -6.2, "upper_mark_eV": -2.8}, "Zn 3d": {"electrons_per_atom": 10.0, "centre_eV": -7.66, "lower_mark_eV": -7.8, "upper_mark_eV": -7.0}}, "states_at_the_fermi_level_per_eV_per_atom": 0.28, "mean_states_per_eV_per_atom_in_ranges_from_the_fermi_level": {"−1.5 to 0 eV": 0.26, "−0.3 to 0 eV": 0.27, "0 to 0.3 eV": 0.27, "0 to 1.5 eV": 0.26}, "shares_at_the_fermi_level_percent": {"Ag 4d": 10, "Au 5d": 4, "the rest": 85}, "states_at_the_fermi_level_per_eV_per_atom_of_its_element": {"Ag 4d": 0.042, "Au 5d": 0.07, "Zn 3d": 0.005}}, "structure": {"cell": {"a": 4.68, "b": 2.888, "c": 14.938}, "sites": [["Ag", "2a", 0, 0, 0], ["Ag", "2a", 0, 0, 0.3374], ["Ag", "2b", 0.5, 0, 0.1093], ["Ag", "2b", 0.5, 0, 0.7848], ["Au", "2a", 0, 0, 0.6696], ["Zn", "2b", 0.5, 0, 0.4463]], "relaxed_in": "r²SCAN", "starting_structure": "a calculated one from the Alexandria database"}, "ground_state": {"method": "r²SCAN", "program": "our DFT code", "energy_above_hull_meV_per_atom": 53, "magnetic_order": "none"}, "notes_on_the_results": {"notes": ["Within 1.5 eV of the Fermi level the density of states, per eV and atom and averaged over about 0.1 eV, is highest (0.29) at +1.00 eV. Within 1.5 eV of the Fermi level it is lowest (0.23) at +0.50 eV.", "The rest of the states lies in shells that aren't named, such as most elements' outer s, or in no orbital, as between the atoms. At the Fermi level it is so large that the named shells are a poor description. Most metals' empty p shells aren't projected on, so their neighbours' counts and shares take in part of that weight."]}, "run_times": {"this_property": ["Our DFT code, r²SCAN single point with density of states (6 atoms, 1,152 k-points, 7,406-point k-mesh for the density of states): 51 s on 16 vCPUs (AMD EPYC)."]}}